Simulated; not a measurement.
{"formula": "Ti2Se3", "space_group": "P-31c", "property": "Bader charges", "method": {"name": "r²SCAN, with Bader's analysis of the density", "program": "our DFT code", "known_error": "In our tests on over 100 crystals, our DFT code's and VASP's mean charges of an element differed by 0.01 e in the median, and by about 0.3 e at most, in perchlorates, where our DFT code's match a calculation with all the electrons."}, "notes": ["Sites are numbered by element in the order of the structure's list, and are given only where an element's atoms differ by 0.05 e or more.", "A Bader charge is not an oxidation state: in a salt it's usually smaller, and in an alloy it also counts how the atoms share the space.", "Our own script averages the atoms' charges, and gives any maximum of the density on a bond between two like atoms of a non-metal or metalloid to those atoms.", "Electrons between the atoms, as in an electride, count as an atom's unless the density has a maximum there.", "The remaining notes are on the crystal's structure and ground state.", "Without a U, r²SCAN can turn an insulating sulfide or selenide with moments into a metal, as r²SCAN did GaV₄S₈ in our tests, though most such metals had no gap in HSE06 either.", "r²SCAN can give a metal moments that are too large, or that the real one lacks, and can choose the wrong order."], "caution": "The crystal's structure or ground state is in some doubt; see the notes after the results.", "values": {"mean_charges_e": {"Ti": 1.57, "Se": -1.05}, "charges_of_unlike_sites_e": {"Ti1": 1.59, "Ti2": 1.53, "Ti3": 1.58}, "mean_basin_volumes_Å3": {"Ti": 10.2, "Se": 27.4}}, "structure": {"cell": {"a": 6.291, "c": 11.982}, "sites": [["Ti", "2b", 0, 0, 0], ["Ti", "2c", "1/3", "2/3", 0.25], ["Ti", "4f", "1/3", "2/3", 0.0052], ["Se", "12i", 0.004, 0.334, 0.6272]], "relaxed_in": "r²SCAN", "starting_structure": "a calculated one from the Materials Project"}, "ground_state": {"method": "r²SCAN", "program": "our DFT code", "energy_above_hull_meV_per_atom": 2, "magnetic_order": "antiferromagnetic"}, "notes_on_the_results": {"notes": ["The remaining notes are on the crystal's structure and ground state.", "In its magnetic order, a distortion shifts atoms by up to 0.07 Å, which is averaged out in the structure that is given."]}, "run_times": {"this_property": ["Our DFT code, r²SCAN single point with Bader charges (40 atoms, 160 k-points, spin-polarised): 8.4 min on 16 vCPUs (Intel Xeon)."]}}